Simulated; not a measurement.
{"material": "amorphous B₀.₆Ta₀.₄O₁.₉ on 4H-SiC", "family": "amorphous insulators on GaN and silicon carbide", "design": {"channel": "4H-SiC", "host": "B", "guest": "Ta", "share": 0.4, "nitrogen": 0}, "what": "one periodic stack of amorphous B₀.₆Ta₀.₄O₁.₉ and 4H-SiC(0001), with two interfaces", "formula": "Ta15B23C120H24O84Si120", "method": "Quenched from the melt with the learned potential PET-MAD, and partly relaxed in r²SCAN with the channel's inner planes held. The barriers use this stack's line-up, HSE06 edges for the channel, and dielectric-dependent PBE0 edges for the vibrating glass. The channel is two mirrored halves, whose backs are capped with hydrogen and face each other across a gap.", "check_against_measurements": {"summary": "Barriers for holes were compared with 18 photoemission values from three groups, mostly of simple oxides on GaN. A change of insulator within one group's values was 0.63 eV off, against 1.03 eV for predicting no change, but among the metal oxides alone it was hardly better than predicting no change. Barriers for electrons failed the same check (1.6 eV off, no better than no change), and oxynitrides, the interface's own dipole and the other properties are unchecked.", "properties": {"barrier for holes": {"bar": "missed, with an error in a change of 0.63 eV, where 0.5 was allowed and predicting no change gives 1.03", "least_change_taken_as_resolved": "0.65 eV"}}, "failed": {"barrier for electrons": "an error in a change of 1.63 eV, against a bar of 0.50 and 1.60 for predicting no change"}}, "caveats": ["The hybrid's gaps of these glasses can miss those of real films by about 2 eV either way. Silica's is 9.9 eV against a measured 8.9 (Afanas'ev and Stesmans, 2000), and MgO's barriers on GaN are 2.3 eV for holes and 0.1 for electrons, against a measured 1.2 and 2.8 (Supardan and colleagues, 2019)."], "caution": "Some of these results are doubtful; see the notes after them.", "quench_ps": 13.8, "barriers_ev": {"electrons": 0.852, "holes": 2.779}, "r2scan_gap_at_one_k_point_ev": 2.446, "largest_force_left_ev_angstrom": 0.128, "structure_from_learned_potential": {"lattice_angstrom": [[9.228, 5.328, 0.0], [-9.228, 5.328, 0.0], [0.0, 0.0, 46.723]], "sites_fractional": [["Si", 0.9949, 0.4966, 0.5867], ["Si", 0.1669, 0.8294, 0.5865], ["Si", 0.0026, 0.0071, 0.5862], ["Si", 0.1628, 0.3297, 0.5862], ["Si", 0.3281, 0.6678, 0.5863], ["Si", 0.3308, 0.1634, 0.5874], ["Si", 0.499, 0.5008, 0.5875], ["Si", 0.668, 0.8408, 0.5872], ["Si", 0.4979, 0.0008, 0.5848], ["Si", 0.6683, 0.3352, 0.5874], ["Si", 0.8333, 0.6725, 0.5895], ["Si", 0.8309, 0.164, 0.5854], ["C", 0.1616, 0.6627, 0.5721], ["C", 0.3307, 0.9984, 0.5727], ["C", 0.1692, 0.1684, 0.5721], ["C", 0.331, 0.5003, 0.5743], ["C", 0.4984, 0.833, 0.573], ["C", 0.4992, 0.3327, 0.5744], ["C", 0.6659, 0.6705, 0.5747], ["C", 0.8339, 0.0005, 0.5721], ["C", 0.6661, 0.1681, 0.5726], ["C", 0.8317, 0.5039, 0.5738], ["C", 0.0014, 0.8366, 0.5747], ["C", 0.9971, 0.3314, 0.573], ["Si", 0.1654, 0.6657, 0.5324], ["Si", 0.3324, 0.9997, 0.5325], ["Si", 0.1674, 0.1669, 0.5324], ["Si", 0.3329, 0.5, 0.5332], ["Si", 0.4998, 0.833, 0.5327], ["Si", 0.4998, 0.3331, 0.5333], ["Si", 0.6668, 0.6675, 0.5336], ["Si", 0.8334, 0.9999, 0.5323], ["Si", 0.6667, 0.1673, 0.5325], ["Si", 0.833, 0.5012, 0.5333], ["Si", 0.0, 0.8336, 0.5335], ["Si", 0.9994, 0.3329, 0.5326], ["C", 0.1667, 0.5, 0.5193], ["C", 0.3333, 0.8333, 0.5193], ["C", 0.1667, 1.0, 0.5193], ["C", 0.3333, 0.3333, 0.5193], ["C", 0.5, 0.6667, 0.5193], ["C", 0.5, 0.1667, 0.5193], ["C", 0.6667, 0.5, 0.5193], ["C", 0.8333, 0.8333, 0.5193], ["C", 0.6667, 1.0, 0.5193], ["C", 0.8333, 0.3333, 0.5193], ["C", 0.0, 0.6667, 0.5193], ["C", 0.0, 0.1667, 0.5193], ["Si", 0.1667, 0.5, 0.4787], ["Si", 0.3333, 0.8333, 0.4787], ["Si", 0.1667, 1.0, 0.4787], ["Si", 0.3333, 0.3333, 0.4787], ["Si", 0.5, 0.6667, 0.4787], ["Si", 0.5, 0.1667, 0.4787], ["Si", 0.6667, 0.5, 0.4787], ["Si", 0.8333, 0.8333, 0.4787], ["Si", 0.6667, 1.0, 0.4787], ["Si", 0.8333, 0.3333, 0.4787], ["Si", 0.0, 0.6667, 0.4787], ["Si", 0.0, 0.1667, 0.4787], ["C", 0.1667, 0.6667, 0.4653], ["C", 0.3333, 0.0, 0.4653], ["C", 0.1667, 0.1667, 0.4653], ["C", 0.3333, 0.5, 0.4653], ["C", 0.5, 0.8333, 0.4653], ["C", 0.5, 0.3333, 0.4653], ["C", 0.6667, 0.6667, 0.4653], ["C", 0.8333, 0.0, 0.4653], ["C", 0.6667, 0.1667, 0.4653], ["C", 0.8333, 0.5, 0.4653], ["C", 0.0, 0.8333, 0.4653], ["C", 0.0, 0.3333, 0.4653], ["Si", 0.1667, 0.6667, 0.4248], ["Si", 0.3333, 0.0, 0.4248], ["Si", 0.1667, 0.1667, 0.4248], ["Si", 0.3333, 0.5, 0.4248], ["Si", 0.5, 0.8333, 0.4248], ["Si", 0.5, 0.3333, 0.4248], ["Si", 0.6667, 0.6667, 0.4248], ["Si", 0.8333, 0.0, 0.4248], ["Si", 0.6667, 0.1667, 0.4248], ["Si", 0.8333, 0.5, 0.4248], ["Si", 0.0, 0.8333, 0.4248], ["Si", 0.0, 0.3333, 0.4248], ["C", 1.0, 0.5, 0.4115], ["C", 0.1667, 0.8333, 0.4115], ["C", 0.0, 0.0, 0.4115], ["C", 0.1667, 0.3333, 0.4115], ["C", 0.3333, 0.6667, 0.4115], ["C", 0.3333, 0.1667, 0.4115], ["C", 0.5, 0.5, 0.4115], ["C", 0.6667, 0.8333, 0.4115], ["C", 0.5, 1.0, 0.4115], ["C", 0.6667, 0.3333, 0.4115], ["C", 0.8333, 0.6667, 0.4115], ["C", 0.8333, 0.1667, 0.4115], ["Si", 1.0, 0.5, 0.371], ["Si", 0.1667, 0.8333, 0.371], ["Si", 0.0, 0.0, 0.371], ["Si", 0.1667, 0.3333, 0.371], ["Si", 0.3333, 0.6667, 0.371], ["Si", 0.3333, 0.1667, 0.371], ["Si", 0.5, 0.5, 0.371], ["Si", 0.6667, 0.8333, 0.371], ["Si", 0.5, 1.0, 0.371], ["Si", 0.6667, 0.3333, 0.371], ["Si", 0.8333, 0.6667, 0.371], ["Si", 0.8333, 0.1667, 0.371], ["C", 0.1667, 0.6667, 0.3575], ["C", 0.3333, 0.0, 0.3575], ["C", 0.1667, 0.1667, 0.3575], ["C", 0.3333, 0.5, 0.3575], ["C", 0.5, 0.8333, 0.3575], ["C", 0.5, 0.3333, 0.3575], ["C", 0.6667, 0.6667, 0.3575], ["C", 0.8333, 0.0, 0.3575], ["C", 0.6667, 0.1667, 0.3575], ["C", 0.8333, 0.5, 0.3575], ["C", 0.0, 0.8333, 0.3575], ["C", 0.0, 0.3333, 0.3575], ["H", 0.1667, 0.6667, 0.3346], ["H", 0.3333, 0.0, 0.3346], ["H", 0.1667, 0.1667, 0.3346], ["H", 0.3333, 0.5, 0.3346], ["H", 0.5, 0.8333, 0.3346], ["H", 0.5, 0.3333, 0.3346], ["H", 0.6667, 0.6667, 0.3346], ["H", 0.8333, 0.0, 0.3346], ["H", 0.6667, 0.1667, 0.3346], ["H", 0.8333, 0.5, 0.3346], ["H", 0.0, 0.8333, 0.3346], ["H", 0.0, 0.3333, 0.3346], ["Si", 0.004, 0.4996, 0.0002], ["Si", 0.169, 0.8363, 0.0004], ["Si", 0.9965, 0.0024, 0.9984], ["Si", 0.1667, 0.3388, 0.9994], ["Si", 0.3354, 0.673, 0.9996], ["Si", 0.3408, 0.1727, 0.0004], ["Si", 0.508, 0.5072, 0.0009], ["Si", 0.6705, 0.8393, 0.0004], ["Si", 0.5012, 0.0009, 0.0009], ["Si", 0.664, 0.333, 0.0003], ["Si", 0.8322, 0.6671, 0.001], ["Si", 0.8349, 0.1663, 0.9998], ["C", 0.1672, 0.6682, 0.0138], ["C", 0.3353, 0.0034, 0.014], ["C", 0.1686, 0.1697, 0.0111], ["C", 0.3366, 0.5041, 0.0122], ["C", 0.5023, 0.8354, 0.0138], ["C", 0.5028, 0.3387, 0.0147], ["C", 0.6699, 0.6727, 0.0146], ["C", 0.8348, 0.0028, 0.0144], ["C", 0.6684, 0.1683, 0.013], ["C", 0.835, 0.4995, 0.0125], ["C", 0.0006, 0.8361, 0.0123], ["C", 0.9999, 0.3329, 0.014], ["Si", 0.1668, 0.6669, 0.0539], ["Si", 0.3337, 0.0005, 0.0541], ["Si", 0.1667, 0.1671, 0.053], ["Si", 0.3338, 0.5008, 0.0534], ["Si", 0.5004, 0.8335, 0.054], ["Si", 0.5004, 0.3342, 0.0544], ["Si", 0.6671, 0.6681, 0.0544], ["Si", 0.8336, 0.0004, 0.0541], ["Si", 0.6671, 0.1668, 0.0537], ["Si", 0.8337, 0.4996, 0.0536], ["Si", 0.0, 0.8342, 0.0534], ["Si", 0.9998, 0.3329, 0.054], ["C", 0.1667, 0.5, 0.0672], ["C", 0.3333, 0.8333, 0.0672], ["C", 0.1667, 1.0, 0.0672], ["C", 0.3333, 0.3333, 0.0672], ["C", 0.5, 0.6667, 0.0672], ["C", 0.5, 0.1667, 0.0672], ["C", 0.6667, 0.5, 0.0672], ["C", 0.8333, 0.8333, 0.0672], ["C", 0.6667, 1.0, 0.0672], ["C", 0.8333, 0.3333, 0.0672], ["C", 0.0, 0.6667, 0.0672], ["C", 0.0, 0.1667, 0.0672], ["Si", 0.1667, 0.5, 0.1078], ["Si", 0.3333, 0.8333, 0.1078], ["Si", 0.1667, 1.0, 0.1078], ["Si", 0.3333, 0.3333, 0.1078], ["Si", 0.5, 0.6667, 0.1078], ["Si", 0.5, 0.1667, 0.1078], ["Si", 0.6667, 0.5, 0.1078], ["Si", 0.8333, 0.8333, 0.1078], ["Si", 0.6667, 1.0, 0.1078], ["Si", 0.8333, 0.3333, 0.1078], ["Si", 0.0, 0.6667, 0.1078], ["Si", 0.0, 0.1667, 0.1078], ["C", 0.1667, 0.6667, 0.1213], ["C", 0.3333, 0.0, 0.1213], ["C", 0.1667, 0.1667, 0.1213], ["C", 0.3333, 0.5, 0.1213], ["C", 0.5, 0.8333, 0.1213], ["C", 0.5, 0.3333, 0.1213], ["C", 0.6667, 0.6667, 0.1213], ["C", 0.8333, 0.0, 0.1213], ["C", 0.6667, 0.1667, 0.1213], ["C", 0.8333, 0.5, 0.1213], ["C", 0.0, 0.8333, 0.1213], ["C", 0.0, 0.3333, 0.1213], ["Si", 0.1667, 0.6667, 0.1617], ["Si", 0.3333, 0.0, 0.1617], ["Si", 0.1667, 0.1667, 0.1617], ["Si", 0.3333, 0.5, 0.1617], ["Si", 0.5, 0.8333, 0.1617], ["Si", 0.5, 0.3333, 0.1617], ["Si", 0.6667, 0.6667, 0.1617], ["Si", 0.8333, 0.0, 0.1617], ["Si", 0.6667, 0.1667, 0.1617], ["Si", 0.8333, 0.5, 0.1617], ["Si", 0.0, 0.8333, 0.1617], ["Si", 0.0, 0.3333, 0.1617], ["C", 1.0, 0.5, 0.175], ["C", 0.1667, 0.8333, 0.175], ["C", 0.0, 0.0, 0.175], ["C", 0.1667, 0.3333, 0.175], ["C", 0.3333, 0.6667, 0.175], ["C", 0.3333, 0.1667, 0.175], ["C", 0.5, 0.5, 0.175], ["C", 0.6667, 0.8333, 0.175], ["C", 0.5, 1.0, 0.175], ["C", 0.6667, 0.3333, 0.175], ["C", 0.8333, 0.6667, 0.175], ["C", 0.8333, 0.1667, 0.175], ["Si", 1.0, 0.5, 0.2156], ["Si", 0.1667, 0.8333, 0.2156], ["Si", 0.0, 0.0, 0.2156], ["Si", 0.1667, 0.3333, 0.2156], ["Si", 0.3333, 0.6667, 0.2156], ["Si", 0.3333, 0.1667, 0.2156], ["Si", 0.5, 0.5, 0.2156], ["Si", 0.6667, 0.8333, 0.2156], ["Si", 0.5, 1.0, 0.2156], ["Si", 0.6667, 0.3333, 0.2156], ["Si", 0.8333, 0.6667, 0.2156], ["Si", 0.8333, 0.1667, 0.2156], ["C", 0.1667, 0.6667, 0.2291], ["C", 0.3333, 0.0, 0.2291], ["C", 0.1667, 0.1667, 0.2291], ["C", 0.3333, 0.5, 0.2291], ["C", 0.5, 0.8333, 0.2291], ["C", 0.5, 0.3333, 0.2291], ["C", 0.6667, 0.6667, 0.2291], ["C", 0.8333, 0.0, 0.2291], ["C", 0.6667, 0.1667, 0.2291], ["C", 0.8333, 0.5, 0.2291], ["C", 0.0, 0.8333, 0.2291], ["C", 0.0, 0.3333, 0.2291], ["H", 0.1667, 0.6667, 0.252], ["H", 0.3333, 0.0, 0.252], ["H", 0.1667, 0.1667, 0.252], ["H", 0.3333, 0.5, 0.252], ["H", 0.5, 0.8333, 0.252], ["H", 0.5, 0.3333, 0.252], ["H", 0.6667, 0.6667, 0.252], ["H", 0.8333, 0.0, 0.252], ["H", 0.6667, 0.1667, 0.252], ["H", 0.8333, 0.5, 0.252], ["H", 0.0, 0.8333, 0.252], ["H", 0.0, 0.3333, 0.252], ["O", 0.8122, 0.143, 0.6207], ["O", 0.7736, 0.3058, 0.7396], ["O", 0.878, 0.5833, 0.6648], ["B", 0.2292, 0.7284, 0.6348], ["O", 0.2803, 0.3452, 0.8599], ["O", 0.4887, 0.5827, 0.8931], ["Ta", 0.8329, 0.4056, 0.6518], ["B", 0.5057, 0.2556, 0.9515], ["O", 0.1425, 0.1703, 0.6613], ["B", 0.4055, 0.5367, 0.7085], ["O", 0.4406, 0.54, 0.7843], ["O", 0.6815, 0.8537, 0.965], ["B", 0.5464, 0.845, 0.896], ["B", 0.5814, 0.268, 0.8392], ["O", 0.0217, 0.49, 0.9652], ["O", 0.5646, 0.0442, 0.7151], ["O", 0.1459, 0.6974, 0.9168], ["B", 0.6766, 0.5992, 0.9529], ["Ta", 0.249, 0.6524, 0.699], ["Ta", 0.1645, 0.6017, 0.8383], ["O", 0.3189, 0.1448, 0.6221], ["O", 0.0562, 0.4017, 0.8277], ["O", 0.7112, 0.3729, 0.829], ["B", 0.1041, 0.4417, 0.9515], ["O", 0.9839, 0.6012, 0.8349], ["B", 0.0246, 0.9541, 0.8962], ["O", 0.4915, 0.9902, 0.9658], ["O", 0.6611, 0.4925, 0.8721], ["O", 0.6767, 0.8807, 0.6219], ["O", 0.4248, 0.7999, 0.911], ["O", 0.5245, 0.6043, 0.8314], ["Ta", 0.3391, 0.855, 0.9417], ["O", 0.4596, 0.4443, 0.7138], ["B", 0.0972, 0.1728, 0.6344], ["O", 0.3577, 0.006, 0.9178], ["O", 0.8374, 0.6913, 0.6235], ["O", 0.3389, 0.1584, 0.8838], ["O", 0.3331, 0.8298, 0.7195], ["O", 0.9717, 0.0037, 0.964], ["O", 0.3372, 0.2474, 0.7729], ["O", 0.9007, 0.3078, 0.6757], ["O", 0.4963, 0.0009, 0.6192], ["O", 0.9921, 0.937, 0.7141], ["O", 0.3268, 0.6279, 0.8163], ["O", 0.4468, 0.3644, 0.6641], ["Ta", 0.8316, 0.4886, 0.8608], ["Ta", 0.7423, 0.2126, 0.7038], ["B", 0.4304, 0.5944, 0.8095], ["O", 0.8762, 0.8043, 0.6717], ["O", 0.5039, 0.2582, 0.9224], ["O", 0.542, 0.5254, 0.966], ["Ta", 0.7256, 0.1206, 0.8693], ["O", 0.7599, 0.0943, 0.9089], ["B", 0.5402, 0.4923, 0.6488], ["O", 0.8474, 0.1072, 0.715], ["O", 0.835, 0.1523, 0.9646], ["O", 0.8415, 0.1255, 0.8392], ["O", 0.1643, 0.2606, 0.729], ["O", 0.3739, 0.1899, 0.9657], ["O", 0.3105, 0.6782, 0.621], ["O", 0.952, 0.0835, 0.7723], ["B", 0.4261, 0.9707, 0.7239], ["Ta", 0.9888, 0.091, 0.7332], ["O", 0.0128, 0.0402, 0.6207], ["O", 0.6374, 0.3206, 0.9654], ["Ta", 0.8192, 0.0017, 0.939], ["O", 0.4227, 0.0349, 0.6641], ["O", 0.2795, 0.0422, 0.8187], ["O", 0.1452, 0.3037, 0.6209], ["O", 0.8365, 0.2518, 0.7854], ["B", 0.4317, 0.3402, 0.6931], ["O", 0.3584, 0.1984, 0.6998], ["Ta", 0.9803, 0.2257, 0.8062], ["O", 0.6052, 0.2245, 0.7781], ["Ta", 0.4817, 0.4713, 0.8605], ["O", 0.6815, 0.3362, 0.6224], ["O", 0.4645, 0.293, 0.8372], ["O", 0.5809, 0.915, 0.8708], ["O", 0.9802, 0.4782, 0.6213], ["O", 0.1569, 0.3622, 0.9647], ["O", 0.1792, 0.8102, 0.6212], ["B", 0.2988, 0.9196, 0.8176], ["O", 0.0835, 0.5311, 0.714], ["O", 0.1325, 0.4666, 0.9226], ["O", 0.3739, 0.93, 0.7932], ["O", 0.652, 0.8168, 0.9095], ["O", 0.1066, 0.1638, 0.822], ["Ta", 0.4061, 0.1155, 0.7777], ["O", 0.3768, 0.5792, 0.6838], ["B", 0.5184, 0.0221, 0.6479], ["Ta", 0.2317, 0.148, 0.849], ["O", 0.8359, 0.3324, 0.8769], ["O", 0.9334, 0.6255, 0.8911], ["O", 0.3497, 0.5658, 0.7328], ["O", 0.3338, 0.6938, 0.9651], ["O", 0.9468, 0.0039, 0.9097], ["O", 0.6837, 0.625, 0.9244], ["O", 0.1854, 0.8429, 0.9658], ["B", 0.9964, 0.8838, 0.6864], ["O", 0.6441, 0.0263, 0.658], ["O", 0.0711, 0.9988, 0.8686], ["O", 0.3742, 0.0421, 0.7415], ["O", 0.6685, 0.3038, 0.6808], ["O", 0.1437, 0.3664, 0.78], ["B", 0.1511, 0.5757, 0.9058], ["O", 0.4939, 0.4977, 0.6219], ["O", 0.0607, 0.8633, 0.9102], ["O", 0.1793, 0.5756, 0.8772], ["O", 0.6594, 0.5918, 0.6616], ["O", 0.2469, 0.8126, 0.8367], ["O", 0.2061, 0.7022, 0.6631], ["B", 0.6058, 0.67, 0.9096], ["Ta", 0.2848, 0.1048, 0.6633], ["B", 0.0424, 0.7312, 0.9057], ["O", 0.1355, 0.9273, 0.6765], ["B", 0.3973, 0.1401, 0.9076], ["O", 0.5724, 0.1508, 0.8533], ["Ta", 0.2961, 0.3959, 0.7589], ["B", 0.813, 0.6733, 0.6548], ["O", 0.8071, 0.6509, 0.9663], ["B", 0.7148, 0.0133, 0.6335], ["B", 0.7444, 0.2636, 0.7677]]}, "structure_after_r2scan": {"lattice_angstrom": [[9.228, 5.328, 0.0], [-9.228, 5.328, 0.0], [0.0, 0.0, 46.723]], "sites_fractional": [["Si", 0.9955, 0.4954, 0.5861], ["Si", 0.167, 0.8276, 0.5864], ["Si", 0.002, 0.0046, 0.5861], ["Si", 0.1628, 0.3277, 0.5864], ["Si", 0.3287, 0.6662, 0.5859], ["Si", 0.3311, 0.1615, 0.5871], ["Si", 0.4981, 0.4981, 0.5878], ["Si", 0.6678, 0.8386, 0.5869], ["Si", 0.4982, 0.9992, 0.5846], ["Si", 0.6683, 0.3334, 0.5869], ["Si", 0.8328, 0.6692, 0.5892], ["Si", 0.8305, 0.1623, 0.5852], ["C", 0.162, 0.6614, 0.572], ["C", 0.3311, 0.9969, 0.5727], ["C", 0.1691, 0.1666, 0.5722], ["C", 0.3311, 0.4984, 0.5745], ["C", 0.4986, 0.8317, 0.573], ["C", 0.4991, 0.3313, 0.5744], ["C", 0.6652, 0.668, 0.575], ["C", 0.8338, 0.9989, 0.5721], ["C", 0.666, 0.1665, 0.5725], ["C", 0.8319, 0.5021, 0.5736], ["C", 0.001, 0.8344, 0.5749], ["C", 0.9975, 0.3298, 0.5731], ["Si", 0.1654, 0.6655, 0.5323], ["Si", 0.3325, 0.9994, 0.5325], ["Si", 0.1674, 0.1666, 0.5325], ["Si", 0.3328, 0.4995, 0.5332], ["Si", 0.4998, 0.8326, 0.5326], ["Si", 0.4998, 0.3328, 0.5333], ["Si", 0.6665, 0.6671, 0.5336], ["Si", 0.8334, 0.9996, 0.5323], ["Si", 0.6667, 0.167, 0.5324], ["Si", 0.833, 0.5009, 0.5331], ["Si", 0.0001, 0.8333, 0.5335], ["Si", 0.9994, 0.3325, 0.5326], ["C", 0.1667, 0.5, 0.5193], ["C", 0.3333, 0.8333, 0.5193], ["C", 0.1667, 1.0, 0.5193], ["C", 0.3333, 0.3333, 0.5193], ["C", 0.5, 0.6667, 0.5193], ["C", 0.5, 0.1667, 0.5193], ["C", 0.6667, 0.5, 0.5193], ["C", 0.8333, 0.8333, 0.5193], ["C", 0.6667, 1.0, 0.5193], ["C", 0.8333, 0.3333, 0.5193], ["C", 0.0, 0.6667, 0.5193], ["C", 0.0, 0.1667, 0.5193], ["Si", 0.1667, 0.5, 0.4787], ["Si", 0.3333, 0.8333, 0.4787], ["Si", 0.1667, 1.0, 0.4787], ["Si", 0.3333, 0.3333, 0.4787], ["Si", 0.5, 0.6667, 0.4787], ["Si", 0.5, 0.1667, 0.4787], ["Si", 0.6667, 0.5, 0.4787], ["Si", 0.8333, 0.8333, 0.4787], ["Si", 0.6667, 1.0, 0.4787], ["Si", 0.8333, 0.3333, 0.4787], ["Si", 0.0, 0.6667, 0.4787], ["Si", 0.0, 0.1667, 0.4787], ["C", 0.1667, 0.6667, 0.4653], ["C", 0.3333, 0.0, 0.4653], ["C", 0.1667, 0.1667, 0.4653], ["C", 0.3333, 0.5, 0.4653], ["C", 0.5, 0.8333, 0.4653], ["C", 0.5, 0.3333, 0.4653], ["C", 0.6667, 0.6667, 0.4653], ["C", 0.8333, 0.0, 0.4653], ["C", 0.6667, 0.1667, 0.4653], ["C", 0.8333, 0.5, 0.4653], ["C", 0.0, 0.8333, 0.4653], ["C", 0.0, 0.3333, 0.4653], ["Si", 0.1667, 0.6667, 0.4248], ["Si", 0.3333, 0.0, 0.4248], ["Si", 0.1667, 0.1667, 0.4248], ["Si", 0.3333, 0.5, 0.4248], ["Si", 0.5, 0.8333, 0.4248], ["Si", 0.5, 0.3333, 0.4248], ["Si", 0.6667, 0.6667, 0.4248], ["Si", 0.8333, 0.0, 0.4248], ["Si", 0.6667, 0.1667, 0.4248], ["Si", 0.8333, 0.5, 0.4248], ["Si", 0.0, 0.8333, 0.4248], ["Si", 0.0, 0.3333, 0.4248], ["C", 1.0, 0.5, 0.4115], ["C", 0.1667, 0.8333, 0.4115], ["C", 0.0, 0.0, 0.4115], ["C", 0.1667, 0.3333, 0.4115], ["C", 0.3333, 0.6667, 0.4115], ["C", 0.3333, 0.1667, 0.4115], ["C", 0.5, 0.5, 0.4115], ["C", 0.6667, 0.8333, 0.4115], ["C", 0.5, 1.0, 0.4115], ["C", 0.6667, 0.3333, 0.4115], ["C", 0.8333, 0.6667, 0.4115], ["C", 0.8333, 0.1667, 0.4115], ["Si", 1.0, 0.5, 0.371], ["Si", 0.1667, 0.8333, 0.371], ["Si", 0.0, 0.0, 0.371], ["Si", 0.1667, 0.3333, 0.371], ["Si", 0.3333, 0.6667, 0.371], ["Si", 0.3333, 0.1667, 0.371], ["Si", 0.5, 0.5, 0.371], ["Si", 0.6667, 0.8333, 0.371], ["Si", 0.5, 1.0, 0.371], ["Si", 0.6667, 0.3333, 0.371], ["Si", 0.8333, 0.6667, 0.371], ["Si", 0.8333, 0.1667, 0.371], ["C", 0.1667, 0.6667, 0.3575], ["C", 0.3333, 0.0, 0.3575], ["C", 0.1667, 0.1667, 0.3575], ["C", 0.3333, 0.5, 0.3575], ["C", 0.5, 0.8333, 0.3575], ["C", 0.5, 0.3333, 0.3575], ["C", 0.6667, 0.6667, 0.3575], ["C", 0.8333, 0.0, 0.3575], ["C", 0.6667, 0.1667, 0.3575], ["C", 0.8333, 0.5, 0.3575], ["C", 0.0, 0.8333, 0.3575], ["C", 0.0, 0.3333, 0.3575], ["H", 0.1667, 0.6667, 0.3346], ["H", 0.3333, 0.0, 0.3346], ["H", 0.1667, 0.1667, 0.3346], ["H", 0.3333, 0.5, 0.3346], ["H", 0.5, 0.8333, 0.3346], ["H", 0.5, 0.3333, 0.3346], ["H", 0.6667, 0.6667, 0.3346], ["H", 0.8333, 0.0, 0.3346], ["H", 0.6667, 0.1667, 0.3346], ["H", 0.8333, 0.5, 0.3346], ["H", 0.0, 0.8333, 0.3346], ["H", 0.0, 0.3333, 0.3346], ["Si", 0.003, 0.4977, 0.0001], ["Si", 0.1672, 0.8342, 1.0], ["Si", 0.9983, 0.0008, 0.9991], ["Si", 0.1662, 0.337, 0.9998], ["Si", 0.334, 0.6719, 0.999], ["Si", 0.3396, 0.1711, 0.0003], ["Si", 0.5059, 0.5049, 0.0011], ["Si", 0.6699, 0.8367, 0.0006], ["Si", 0.4991, 0.9994, 1.0], ["Si", 0.663, 0.3315, 0.0003], ["Si", 0.8307, 0.6649, 0.0006], ["Si", 0.8353, 0.1651, 0.9999], ["C", 0.1662, 0.667, 0.0135], ["C", 0.334, 0.0015, 0.0136], ["C", 0.1687, 0.1688, 0.0114], ["C", 0.3357, 0.5035, 0.012], ["C", 0.5017, 0.8347, 0.0131], ["C", 0.5017, 0.3369, 0.0147], ["C", 0.669, 0.6709, 0.0146], ["C", 0.8347, 0.0011, 0.0143], ["C", 0.6674, 0.1662, 0.0124], ["C", 0.8343, 0.4981, 0.0123], ["C", 0.9996, 0.8335, 0.0122], ["C", 0.9992, 0.3315, 0.0141], ["Si", 0.1666, 0.6666, 0.0538], ["Si", 0.3335, 0.0001, 0.0538], ["Si", 0.1668, 0.167, 0.0532], ["Si", 0.3338, 0.5008, 0.0534], ["Si", 0.5002, 0.8334, 0.0537], ["Si", 0.5002, 0.3339, 0.0544], ["Si", 0.6671, 0.6678, 0.0543], ["Si", 0.8335, 0.0001, 0.0541], ["Si", 0.6668, 0.1662, 0.0535], ["Si", 0.8335, 0.4993, 0.0535], ["Si", 0.9997, 0.8333, 0.0534], ["Si", 0.9995, 0.3325, 0.0541], ["C", 0.1667, 0.5, 0.0672], ["C", 0.3333, 0.8333, 0.0672], ["C", 0.1667, 1.0, 0.0672], ["C", 0.3333, 0.3333, 0.0672], ["C", 0.5, 0.6667, 0.0672], ["C", 0.5, 0.1667, 0.0672], ["C", 0.6667, 0.5, 0.0672], ["C", 0.8333, 0.8333, 0.0672], ["C", 0.6667, 1.0, 0.0672], ["C", 0.8333, 0.3333, 0.0672], ["C", 0.0, 0.6667, 0.0672], ["C", 0.0, 0.1667, 0.0672], ["Si", 0.1667, 0.5, 0.1078], ["Si", 0.3333, 0.8333, 0.1078], ["Si", 0.1667, 1.0, 0.1078], ["Si", 0.3333, 0.3333, 0.1078], ["Si", 0.5, 0.6667, 0.1078], ["Si", 0.5, 0.1667, 0.1078], ["Si", 0.6667, 0.5, 0.1078], ["Si", 0.8333, 0.8333, 0.1078], ["Si", 0.6667, 1.0, 0.1078], ["Si", 0.8333, 0.3333, 0.1078], ["Si", 0.0, 0.6667, 0.1078], ["Si", 0.0, 0.1667, 0.1078], ["C", 0.1667, 0.6667, 0.1213], ["C", 0.3333, 0.0, 0.1213], ["C", 0.1667, 0.1667, 0.1213], ["C", 0.3333, 0.5, 0.1213], ["C", 0.5, 0.8333, 0.1213], ["C", 0.5, 0.3333, 0.1213], ["C", 0.6667, 0.6667, 0.1213], ["C", 0.8333, 0.0, 0.1213], ["C", 0.6667, 0.1667, 0.1213], ["C", 0.8333, 0.5, 0.1213], ["C", 0.0, 0.8333, 0.1213], ["C", 0.0, 0.3333, 0.1213], ["Si", 0.1667, 0.6667, 0.1617], ["Si", 0.3333, 0.0, 0.1617], ["Si", 0.1667, 0.1667, 0.1617], ["Si", 0.3333, 0.5, 0.1617], ["Si", 0.5, 0.8333, 0.1617], ["Si", 0.5, 0.3333, 0.1617], ["Si", 0.6667, 0.6667, 0.1617], ["Si", 0.8333, 0.0, 0.1617], ["Si", 0.6667, 0.1667, 0.1617], ["Si", 0.8333, 0.5, 0.1617], ["Si", 0.0, 0.8333, 0.1617], ["Si", 0.0, 0.3333, 0.1617], ["C", 1.0, 0.5, 0.175], ["C", 0.1667, 0.8333, 0.175], ["C", 0.0, 0.0, 0.175], ["C", 0.1667, 0.3333, 0.175], ["C", 0.3333, 0.6667, 0.175], ["C", 0.3333, 0.1667, 0.175], ["C", 0.5, 0.5, 0.175], ["C", 0.6667, 0.8333, 0.175], ["C", 0.5, 1.0, 0.175], ["C", 0.6667, 0.3333, 0.175], ["C", 0.8333, 0.6667, 0.175], ["C", 0.8333, 0.1667, 0.175], ["Si", 1.0, 0.5, 0.2156], ["Si", 0.1667, 0.8333, 0.2156], ["Si", 0.0, 0.0, 0.2156], ["Si", 0.1667, 0.3333, 0.2156], ["Si", 0.3333, 0.6667, 0.2156], ["Si", 0.3333, 0.1667, 0.2156], ["Si", 0.5, 0.5, 0.2156], ["Si", 0.6667, 0.8333, 0.2156], ["Si", 0.5, 1.0, 0.2156], ["Si", 0.6667, 0.3333, 0.2156], ["Si", 0.8333, 0.6667, 0.2156], ["Si", 0.8333, 0.1667, 0.2156], ["C", 0.1667, 0.6667, 0.2291], ["C", 0.3333, 0.0, 0.2291], ["C", 0.1667, 0.1667, 0.2291], ["C", 0.3333, 0.5, 0.2291], ["C", 0.5, 0.8333, 0.2291], ["C", 0.5, 0.3333, 0.2291], ["C", 0.6667, 0.6667, 0.2291], ["C", 0.8333, 0.0, 0.2291], ["C", 0.6667, 0.1667, 0.2291], ["C", 0.8333, 0.5, 0.2291], ["C", 0.0, 0.8333, 0.2291], ["C", 0.0, 0.3333, 0.2291], ["H", 0.1667, 0.6667, 0.252], ["H", 0.3333, 0.0, 0.252], ["H", 0.1667, 0.1667, 0.252], ["H", 0.3333, 0.5, 0.252], ["H", 0.5, 0.8333, 0.252], ["H", 0.5, 0.3333, 0.252], ["H", 0.6667, 0.6667, 0.252], ["H", 0.8333, 0.0, 0.252], ["H", 0.6667, 0.1667, 0.252], ["H", 0.8333, 0.5, 0.252], ["H", 0.0, 0.8333, 0.252], ["H", 0.0, 0.3333, 0.252], ["O", 0.8111, 0.1415, 0.6208], ["O", 0.7876, 0.2917, 0.7362], ["O", 0.875, 0.5732, 0.665], ["B", 0.2298, 0.7246, 0.6345], ["O", 0.2697, 0.298, 0.8483], ["O", 0.4581, 0.515, 0.8949], ["Ta", 0.8345, 0.3993, 0.6507], ["B", 0.5033, 0.2478, 0.9517], ["O", 0.142, 0.1623, 0.6614], ["B", 0.3983, 0.521, 0.7104], ["O", 0.4358, 0.509, 0.7859], ["O", 0.6831, 0.8495, 0.9648], ["B", 0.538, 0.8083, 0.8962], ["B", 0.5675, 0.2047, 0.8389], ["O", 0.0196, 0.4845, 0.9651], ["O", 0.5582, 0.0358, 0.7167], ["O", 0.1415, 0.6838, 0.9158], ["B", 0.6709, 0.5803, 0.9528], ["Ta", 0.2475, 0.644, 0.6985], ["Ta", 0.1585, 0.5602, 0.8375], ["O", 0.3187, 0.1398, 0.622], ["O", 0.0425, 0.3605, 0.8278], ["O", 0.703, 0.3072, 0.8309], ["B", 0.0997, 0.4329, 0.9517], ["O", 0.9708, 0.5557, 0.8372], ["B", 0.0141, 0.9257, 0.8977], ["O", 0.4842, 0.9885, 0.9644], ["O", 0.6449, 0.4284, 0.8717], ["O", 0.6778, 0.8786, 0.6219], ["O", 0.4262, 0.8015, 0.9108], ["O", 0.5219, 0.5305, 0.8338], ["Ta", 0.3321, 0.8518, 0.9405], ["O", 0.4511, 0.4266, 0.7151], ["B", 0.0971, 0.1681, 0.6345], ["O", 0.3313, 0.9966, 0.9149], ["O", 0.8349, 0.6809, 0.6234], ["O", 0.3592, 0.1837, 0.8815], ["O", 0.3306, 0.8167, 0.7205], ["O", 0.9791, 0.0001, 0.9644], ["O", 0.329, 0.2251, 0.7733], ["O", 0.8996, 0.2969, 0.6741], ["O", 0.5012, 0.9989, 0.6192], ["O", 0.9925, 0.919, 0.7138], ["O", 0.3314, 0.573, 0.8238], ["O", 0.4439, 0.3552, 0.6649], ["Ta", 0.8229, 0.4339, 0.862], ["Ta", 0.7363, 0.1906, 0.7006], ["B", 0.431, 0.5389, 0.8137], ["O", 0.8741, 0.7944, 0.6711], ["O", 0.5034, 0.2428, 0.9226], ["O", 0.5376, 0.5201, 0.9663], ["Ta", 0.7131, 0.0746, 0.8688], ["O", 0.7376, 0.0478, 0.9096], ["B", 0.5359, 0.4827, 0.649], ["O", 0.8422, 0.0823, 0.7108], ["O", 0.8392, 0.1505, 0.9644], ["O", 0.8167, 0.0849, 0.8358], ["O", 0.1537, 0.2407, 0.7296], ["O", 0.3714, 0.1869, 0.9656], ["O", 0.3119, 0.6761, 0.6207], ["O", 0.9308, 0.0564, 0.7705], ["B", 0.423, 0.9559, 0.7273], ["Ta", 0.9787, 0.0692, 0.7314], ["O", 0.0113, 0.0367, 0.6207], ["O", 0.6355, 0.3178, 0.9654], ["Ta", 0.8248, 0.9964, 0.9406], ["O", 0.4177, 0.0208, 0.664], ["O", 0.2299, 0.9738, 0.8137], ["O", 0.1453, 0.2995, 0.6212], ["O", 0.8334, 0.2381, 0.7833], ["B", 0.4284, 0.3267, 0.6938], ["O", 0.3593, 0.1841, 0.6999], ["Ta", 0.9574, 0.1883, 0.804], ["O", 0.6179, 0.2409, 0.7735], ["Ta", 0.4595, 0.3991, 0.8649], ["O", 0.6816, 0.3337, 0.6219], ["O", 0.448, 0.2105, 0.8286], ["O", 0.5809, 0.8678, 0.8697], ["O", 0.983, 0.4786, 0.6209], ["O", 0.155, 0.3563, 0.965], ["O", 0.1804, 0.8076, 0.6212], ["B", 0.3006, 0.8916, 0.8151], ["O", 0.0817, 0.5193, 0.7126], ["O", 0.1256, 0.4521, 0.9227], ["O", 0.4329, 0.9624, 0.8023], ["O", 0.621, 0.7559, 0.9093], ["O", 0.0657, 0.0976, 0.8207], ["Ta", 0.4245, 0.1203, 0.7816], ["O", 0.3772, 0.5702, 0.6856], ["B", 0.5169, 0.0145, 0.6478], ["Ta", 0.2068, 0.097, 0.843], ["O", 0.837, 0.2827, 0.8782], ["O", 0.916, 0.5693, 0.8936], ["O", 0.3409, 0.5462, 0.7347], ["O", 0.3303, 0.694, 0.9644], ["O", 0.9469, 0.9921, 0.9093], ["O", 0.6679, 0.576, 0.9238], ["O", 0.1809, 0.8394, 0.9651], ["B", 0.9955, 0.8709, 0.6857], ["O", 0.6446, 0.0221, 0.6585], ["O", 0.0848, 0.9707, 0.8715], ["O", 0.3749, 0.0162, 0.7481], ["O", 0.6657, 0.2887, 0.6793], ["O", 0.1358, 0.3336, 0.7815], ["B", 0.1466, 0.5605, 0.9053], ["O", 0.4883, 0.488, 0.6223], ["O", 0.0106, 0.8101, 0.911], ["O", 0.1784, 0.5584, 0.8772], ["O", 0.6569, 0.5811, 0.6614], ["O", 0.2368, 0.7597, 0.8269], ["O", 0.2057, 0.6951, 0.6629], ["B", 0.5806, 0.6135, 0.9097], ["Ta", 0.2833, 0.0958, 0.6627], ["B", 0.0171, 0.6894, 0.9065], ["O", 0.1336, 0.9165, 0.6754], ["B", 0.3945, 0.1367, 0.9062], ["O", 0.5535, 0.1012, 0.8586], ["Ta", 0.2899, 0.3734, 0.7596], ["B", 0.81, 0.6629, 0.6544], ["O", 0.803, 0.6459, 0.9659], ["B", 0.7162, 0.0108, 0.6333], ["B", 0.7502, 0.2585, 0.7641]]}, "definitions": "The barrier for holes is the channel's valence edge less the insulator's, and that for electrons is the insulator's conduction edge less the channel's. By our own rule, the glass's valence edge passes over one filled level for every 20 anions, which in oxides usually puts it 0.2 to 0.7 eV under the highest, and with nitrogen can put it further. Its conduction edge passes over up to as many empty levels that are spread over fewer than ten atoms.", "notes_on_the_results": {"known_limit": "Against 12 measured cases on GaN and SiC, ten of this method's conduction edges were within about 0.8 eV, as often high as low. MgO's was about 3 eV too low, and that of an oxide of Al and Ti 1.5 eV too high. So a change in the barrier for electrons between insulators was no better than predicting none. "}, "run_times": ["r²SCAN and HSE06 on the channel's crystal (8 atoms): 8 s on 16 vCPUs (Intel Xeon).", "melt, quench and vibrations of the glass with PET-MAD, 6 runs (116 atoms): 1,143 to 2,749 s each on 4 vCPUs (AMD EPYC, Intel Xeon).", "r²SCAN relaxation of the glass in the DFT code, 6 runs (116 atoms): 215 to 746 s each on 16 vCPUs (AMD EPYC, Intel Xeon).", "levels of the glass in the DFT code, once with HSE06 and twice with dielectric-dependent PBE0, 6 runs (116 atoms): 225 to 488 s each on 16 vCPUs (AMD EPYC, Intel Xeon).", "melt and quench of the insulator on the channel with PET-MAD, 10 runs (290 atoms): 1,222 to 2,003 s each on 16 vCPUs (AMD EPYC).", "r²SCAN relaxation of the stack in the DFT code, 10 runs (386 atoms): 206 to 440 s each on 16 vCPUs (AMD EPYC, Intel Xeon)."]}